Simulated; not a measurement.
{"formula": "CsSmSe2", "space_group": "R-3m", "property": "band gap", "method": {"name": "HSE06, without phonons or spin–orbit coupling", "program": "our DFT code", "known_error": "In our tests on six semiconductors with 4f electrons in the core, HSE06's gap was narrower than the measured one, mostly an edge of absorption, by 0.35 eV on average and by up to 0.6."}, "notes": ["Real 4f levels can lie within the gap, and absorb light below it.", "Coordinates of k are in the reciprocal axes of the conventional cell.", "The remaining notes are on the crystal's structure and ground state.", "Sm is calculated as trivalent, with its 4f electrons held in the core, so their moment and levels are left out. Its PAW file is pslibrary's, regenerated with an added f projector that was set by agreement with VASP.", "Sm's empty 4f level may really lie below the conduction band, and narrow the gap."], "structure": {"cell": {"a": 4.29, "c": 25.001}, "sites": [["Cs", "3a", 0, 0, 0], ["Sm", "3b", 0, 0, 0.5], ["Se", "6c", 0, 0, 0.23]], "relaxed_in": "r²SCAN+rVV10", "starting_structure": "a calculated one, made by putting other elements into a structure from the Materials Project or the Crystallography Open Database and relaxing it with the learned potential PET-OMat"}, "values": {"band_gap_eV": 2.55, "gap_type": "indirect", "valence_top_at": "Γ", "conduction_bottom_at": "zone-boundary point k = (0, 0.5, 1)", "least_direct_gap_eV": 3.22, "least_direct_gap_at": "zone-boundary point k = (0, 0.5, 1)"}, "ground_state": {"method": "r²SCAN+rVV10", "program": "our DFT code", "energy_above_hull_meV_per_atom": 0, "band_gap_eV": 2.07, "magnetic_order_without_4f_moments": "none"}, "run_times": {"this_property": ["Our DFT code, HSE06 single point with band energies (4 atoms, 81 k-points, bands at 3 k-points): 28 s on 16 vCPUs (Intel Xeon 6975P-C)."]}}